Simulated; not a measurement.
{"formula": "NbMnPd6", "space_group": "P4/mmm", "property": "magnetocrystalline anisotropy and orbital moments", "method": {"name": "r²SCAN with spin–orbit coupling, in the projected form, by second variation, summed by tetrahedra", "program": "dft", "known_error": "On 20 ferromagnetic metals in our tests, given their measured structures and orders, it had the measured easy direction for 16 and the anisotropy constant within a factor of two for 10, but another order can reverse its sign. r²SCAN has no unique form for spins that can tilt. On 60 random magnets with small cells, in the DFT code but with smearing, older PAW data and coarser k-meshes, the spin–orbit part in its multicollinear form, which we trust less, differed from the projected form's by a median of 21%, and had the other sign for 6. In the projected form, second variation came within 10% of self-consistent runs for 56 of the 58 of those that had both."}, "notes": ["These values belong to the calculated collinear order, which may well not be the real one, and another order would have others.", "The anisotropy is for 0 K, and includes the dipolar energy. We haven't tested the orbital moments against measurements.", "An element's sites are numbered as they come in the structure.", "The remaining notes are on the crystal's structure and ground state.", "r²SCAN can give a metal moments that are too large, or that the real one lacks, and can choose the wrong order."], "caution": "The crystal's structure or ground state is in some doubt; see the notes after the results.", "structure": {"cell": {"a": 3.927, "c": 7.829}, "sites": [["Nb", "1a", 0, 0, 0], ["Mn", "1b", 0, 0, 0.5], ["Pd", "1c", 0.5, 0.5, 0], ["Pd", "1d", 0.5, 0.5, 0.5], ["Pd", "4i", 0, 0.5, 0.2455]], "relaxed_in": "r²SCAN", "starting_structure": "a calculated one from the Alexandria database"}, "values": {"anisotropy_constant_MJ_per_m3": -0.13, "anisotropy_energy_meV_per_magnetic_atom": -0.1, "easy_plane_at_right_angles_to": "c", "direction_is_clear_of_the_k_point_error": true, "field_that_turns_it_out_of_the_plane_T": 0.74, "spin_magnetisation_T": 0.45, "orbital_moments_μB": {"spins along c": {"Mn": 0.014, "Pd1": 0.002, "Pd2": 0.004, "Pd3": 0.004}, "spins along a": {"Mn": 0.013, "Pd1": 0.003, "Pd2": 0.005, "Pd3": 0.002}}}, "ground_state": {"method": "r²SCAN", "program": "dft", "energy_above_hull_meV_per_atom": 0, "magnetic_order": "ferromagnetic", "kind_of_order_is_decided_in_this_method": false}, "notes_on_the_results": {"notes": ["Spin–orbit coupling is added to the collinear state by second variation. In r²SCAN the spin moments within atomic spheres are Mn 4.29, Pd2 0.11, Pd3 0.05 μB.", "The spins lie in the plane at right angles to c. Along c they cost 0.101 meV per magnetic atom more, so K = −0.134 MJ/m³, to within about 0.018 from the k-points and how they are summed.", "In meV per magnetic atom, the energy along a less that along c is made of −0.040 from spin–orbit coupling in second variation with smearing, +0.004 from removing the smearing and −0.065 from the dipolar fields between the atoms (without a sample's shape). Half the change in each element's spin–orbit energy is Nb +0.017, Mn +0.051, Pd −0.106. That splits what two elements cause together equally between them, and would add up to the first part if second order were exact.", "Orbital moments are means over a site's atoms, projected on orthogonalised (Löwdin) atomic orbitals, in second variation, and positive where parallel to the atom's spin.", "As a magnet it has no easy axis, and so no magnetic hardness.", "The dipolar part is summed over the spin density of the run without spin–orbit coupling. It leaves out each atom's field on itself, taking an atom to be all the points that lie nearest to it.", "In its projected form, r²SCAN sees the spin density only along the direction that is being tested, so a tilt of the spins away from that direction has no exchange field.", "The finest k-mesh has 3,456 points. The directions' energies are summed on it by tetrahedra, which have no smearing but converge more slowly with the k-mesh. The density, the spin and orbital moments and the elements' shares have a Gaussian smearing of 0.1 eV. The PAW data and the cutoff, of 528 eV, are the defaults of the DFT code.", "The remaining notes are on the crystal's structure and ground state.", "The magnetic order is undecided, since the lowest states are too close to rank with confidence."]}, "run_times": {"this_property": ["r²SCAN single point (8 atoms, 432 k-points, spin-polarised): 18 s on 4 vCPUs (Intel Xeon).", "NumPy and SciPy, dipolar sum over the spin density: 3 s on 4 vCPUs (Intel Xeon).", "r²SCAN single point with force-theorem magnetic anisotropy, continued from the converged state (8 atoms, 432 k-points, 3,456-point k-mesh for the non-self-consistent bands, spin-polarised): 2.8 min on 4 vCPUs (Intel Xeon).", "Together these used 13 vCPU-minutes."]}}